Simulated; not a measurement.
{"formula": "La4Ag3Ga2", "space_group": "P-3m1", "property": "electric field gradients and quadrupole couplings", "method": {"name": "r²SCAN", "program": "dft", "known_error": "In our tests on 74 crystals, 83 quadrupole couplings of various elements lay typically 10% from the measured ones, and within 25% four times in five, though small ones can be far off."}, "notes": ["The gradients are for atoms at rest. Vzz is the tensor's principal value of largest size. A coupling is the size of eQVzz/h, for the isotope's tabulated quadrupole moment Q (Stone, IAEA, INDC(NDS)-0833, 2021). A site's number counts its element's sites in the structure's order."], "caution": "Some of these results are doubtful; see the notes after them.", "structure": {"cell": {"a": 5.177, "c": 10.089}, "sites": [["La", "2c", 0, 0, 0.3407], ["La", "2d", "1/3", "2/3", 0.1167], ["Ag", "1a", 0, 0, 0], ["Ag", "2d", "1/3", "2/3", 0.5104], ["Ga", "2d", "1/3", "2/3", 0.7841]], "relaxed_in": "r²SCAN", "starting_structure": "a calculated one from the Alexandria database"}, "values": {"sites": {"La1": {"Vzz_1e21_V_per_m2": 15.6, "asymmetry": 0.0, "isotope": "139La", "quadrupole_coupling_size_MHz": 77.8, "highest_NQR_line_MHz": 16.7}, "La2": {"Vzz_1e21_V_per_m2": 10.6, "asymmetry": 0.0, "isotope": "139La", "quadrupole_coupling_size_MHz": 52.7, "highest_NQR_line_MHz": 11.3}, "Ag1": {"Vzz_1e21_V_per_m2": -6.37, "asymmetry": 0.0}, "Ag2": {"Vzz_1e21_V_per_m2": 1.74, "asymmetry": 0.0}, "Ga": {"Vzz_1e21_V_per_m2": 2.9, "asymmetry": 0.0, "Vzz_axis": "along c (towards a neighbouring Ag)", "isotope": "69Ga", "quadrupole_coupling_size_MHz": 12.0, "highest_NQR_line_MHz": 6.0}}}, "ground_state": {"method": "r²SCAN", "program": "dft", "energy_above_hull_meV_per_atom": 112, "magnetic_order": "none"}, "notes_on_the_results": {"notes": ["By Löwdin's projections, Ga's p orbital along the axis of Vzz holds 0.81 electrons, and the two across it 0.83 each on average. These counts move charge from anions to cations, so they compare only between sites with like neighbours, and to about 0.03 electron. In our tests an imbalance of under 0.2 electron followed the gradient poorly.", "At La1, La2, Ag1 and Ag2, a coarser mesh of k-points may change the gradient by up to a quarter, or by 0.04 × 10²¹ V/m² where it is small."]}, "run_times": {"this_property": ["r²SCAN single point with electric field gradients, 2 runs (9 atoms): 7 s (1,029 k-points) and 20 s (1,944 k-points) on 16 vCPUs.", "r²SCAN single point (9 atoms, 450 k-points): 49 s on 4 vCPUs (Intel Xeon).", "Together these used 10 vCPU-minutes."]}}